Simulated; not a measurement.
{"formula": "Ti2Rh2Zn", "space_group": "Immm", "property": "plasma frequency and Fermi velocity", "method": {"name": "r²SCAN", "program": "The DFT code and BoltzTraP2 26.3.1", "known_error": "In our tests on 28 metals, its plasma frequencies missed the measured ones by 13% in the median and were mostly too high, most of all in the magnets Fe and FeSn, at 1.7 and 2.6 times the measured."}, "notes": ["BoltzTraP2 interpolated the bands from 1148 irreducible k-points. The sums over the Fermi surface are at 300 K, without spin–orbit coupling. The plasma frequency is Drude's, unscreened. All electrons are taken to have one mean free path λ, which isn't calculated. Correlations that make electrons heavier are left out."], "structure": {"cell": {"a": 4.2, "b": 5.415, "c": 6.783}, "sites": [["Ti", "4i", 0, 0, 0.303], ["Rh", "4g", 0, 0.2636, 0], ["Zn", "2b", 0, 0.5, 0.5]], "relaxed_in": "r²SCAN", "starting_structure": "a calculated one from the Alexandria database"}, "values": {"plasma_frequency_eV": 4.02, "rms_fermi_velocity_1e5_m_per_s": 3.64, "resistivity_times_mean_free_path_1e-16_ohm_m2": 12.2, "lowest_plasma_frequency_eV": 3.38, "highest_plasma_frequency_eV": 4.41, "resistivity_times_mean_free_path_along_best_axis_1e-16_ohm_m2": 10.4, "resistivity_times_mean_free_path_along_worst_axis_1e-16_ohm_m2": 15.6}, "ground_state": {"method": "r²SCAN", "program": "dft", "energy_above_hull_meV_per_atom": 172, "magnetic_order": "none"}, "notes_on_the_results": {"notes": ["The plasma frequency is 4.41 eV along a, 4.20 along c and 3.38 along b, with a root mean square of 4.02. On their own k-mesh, these sums have 0.72 states per eV and atom at the Fermi level.", "The resistivity times λ is 10.4 × 10⁻¹⁶ Ω m² along a, 11.6 along c and 15.6 along b, with a harmonic mean of 12.2."]}, "run_times": {"this_property": ["r²SCAN single point with band energies, 4 runs (5 atoms, 576 k-points): from 15 s (bands at 163 k-points) to 24 s (bands at 320 k-points) on 4 vCPUs (Intel Xeon), summing to 83 s.", "r²SCAN single point with band energies (5 atoms, 576 k-points, bands at 1,148 k-points): 11 s on 16 vCPUs (Intel Xeon).", "BoltzTraP2, band interpolation and Boltzmann transport, 3 runs (5 atoms, 4 bands): from 7 s (163 irreducible k-points) to 13 s (1,148 irreducible k-points) on 4 vCPUs (AMD EPYC), summing to 27 s.", "Together these used 10 vCPU-minutes."]}}